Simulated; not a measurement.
{"fragment": "SiH2N(C(CH3)(NCH(CH3)2))(CH(CH3)2)", "formula": "SiC8H19N2", "face": "Cu(111)", "about": "Part of a network of reactions for the thermal atomic layer deposition of Cu on itself. The slab was cut from the crystal at rev-vdW-DF2's lattice (a = 3.608 Å), and is 6.2 Å thick, with its lowest 50% of atoms held. In rev-vdW-DF2's tests of this slab with Cl, CO and an adatom, a finer k-mesh than the energies' moved an energy of adsorption by up to 0.02 eV (1.4%), a wider cell (where the site was the same) by 0.03 eV (2.2%), and more held layers by 0.04 eV (3.0%), where the percentages are of those energies' mean size.", "method": "Plane-wave PAW DFT. rev-vdW-DF2 made the structures and vibrations, from starts that learned potentials proposed, and r²SCAN+rVV10, optB88-vdW and RPBE are single points on those structures. optB88-vdW is close kin to rev-vdW-DF2, so their agreement shows little, and RPBE has no dispersion, so it binds large fragments too weakly. A star marks what is adsorbed. Each fragment is alone in its cell on a clean face, where a film that grows is crowded and rough. Energies are electronic, with no zero-point energy unless they say so. The slab is Cu100, with its lowest 50 atoms held, in a cell of 1.41 nm² by 25 Å, with a dipole correction. Its k-mesh is 2×2 shifted for structures and 3×3 shifted for energies, which are extrapolated from a Gaussian smearing of 0.2 eV. Each energy had a search for lower electronic states. rev-vdW-DF2's also tested for a magnet, and the other methods have spin only where it found one. Free molecules and solids were relaxed in rev-vdW-DF2 too, in cells and meshes of their own, and each method has one cutoff for them and the slab. Atoms count as bonded within 1.22 times the sum of their covalent radii plus 0.1 Å, and hollows of different stacking aren't told apart. Wavenumbers are with the slab held still, so by the reduced mass the stretch of a bond to one of its atoms is too low, by up to about half where that atom is much the lighter.", "search": "The learned potential PET-MAD relaxed 112 starts, which were made by docking it at random sites. It then tried 96 changes to the lowest. Another learned potential relaxed 144 more starts. DFT relaxed 4 of the proposed structures.", "known_errors": ["Against 9 binding energies of H, O and small molecules on Ru, Rh and Ir, derived from measurements, the mean absolute error was 0.33 eV (29% of the mean size) in rev-vdW-DF2, 0.49 (43%) in r²SCAN+rVV10, 0.33 (29%) in optB88-vdW and 0.29 (25%) in RPBE. In rev-vdW-DF2, all of them were too strong. RPBE's error is mostly that of NH₃ and two alkanes, which it binds too weakly or not at all. In rev-vdW-DF2, 7 differences between them of over 0.2 eV (0.61 on average) were 25% off, and 100% had the right sign. So rev-vdW-DF2 missed our pass mark (0.2 eV and 25%, with differences under 50% off and 85% right in sign). Trends between faces are barely tested. No measured case had a halogen, a precursor or a large ligand, or was on Mo or a compound.", "A random 75 early fragments were searched again, about three times as hard and from another seed. In rev-vdW-DF2 that found a state over 0.1 eV lower (3% of a mean formation energy) in 6 of them, by at most 0.8 eV. The larger ones among them had had about 50 to 65 starts on PET-MAD, where later ones have 112."], "first_starts_that_became_something_else_on_PET-MAD": {"[CH3][CH]([CH3])[N]1[SiH]2[N]([CH]([CH3])[CH3])[C]12[CH3]* + H*": 5, "[CH3][CH]([CH3])[N]1[SiH2]2[N]([CH]([CH3])[CH3])[C]12[CH3]*": 4, "SiHN(C(CH3)(NCH(CH3)2))(CH(CH3)2)* + H*": 3, "cyclo[C(CH3)N(CH(CH3)2)SiH2N(CH(CH3)2)]*": 2}, "formation_energy_eV": {"reaction": "8 CH4(g) + 2 NH3(g) + SiH4(g) → SiH2N(C(CH3)(NCH(CH3)2))(CH(CH3)2)* + 11.5 H2(g)", "rev-vdW-DF2": 5.24, "r²SCAN+rVV10": 5.73, "optB88-vdW": 5.04, "RPBE": 8.93, "range": "3.89 eV, 62% of their mean size (0.69 eV without RPBE)", "signs": "agree"}, "in_rev-vdW-DF2": {"bonded": "N to 1 Cu; Si to 3 Cu", "bonds_to_the_slab_Å": {"N6–Cu(s)": [2.1], "Si18–Cu(s)": [2.41, 2.5, 2.56]}, "own_bonds_Å": {"C1–C5": 1.51, "C5–N6": 1.32, "N6–C7": 1.48, "C7–C9": 1.53, "C7–C13": 1.53, "C5–N17": 1.37, "N17–Si18": 1.81, "Si18–H19": 1.51, "Si18–H20": 1.5, "N17–C21": 1.49, "C21–C23": 1.53, "C21–C27": 1.53}, "bader_charge_e": -0.01, "bader_charges_e": {"C1": 0.02, "C5": 1.02, "N6": -1.11, "C7": 0.33, "C9": 0.01, "C13": 0.02, "N17": -1.4, "Si18": 1.95, "C21": 0.33, "C23": 0.01, "C27": 0.03}, "work_function_eV": {"clean": 5.04, "with_it": 3.95}, "d_band_centre_of_the_bonded_atoms_when_clean_eV": -2.45, "largest_move_of_a_slab_atom_Å": 0.31, "wavenumbers_cm-1": "28 36 48 59 75 92 106 119 149 156 174 188 198 207 221 229 245 262 287 301 320 362 384 406 426 453 500 564 567 698 711 737 771 837 854 869 895 901 923 927 928 987 1010 1032 1103 1113 1116 1122 1149 1168 1268 1290 1296 1311 1340 1347 1351 1364 1369 1404 1418 1423 1425 1430 1437 1440 1445 1449 1454 1461 1496 2054 2077 2694 2852 2921 2923 2937 2943 2972 2984 2992 3004 3010 3010 3019 3022 3023 3050 3099", "poses_and_their_eV_above_it_on_the_structures_mesh": [["N to 1 Cu; Si to 3 Cu", 0.0], ["N to 1 Cu; Si to 3 Cu", 0.05], ["N to 1 Cu; Si to 3 Cu; H to 1 Cu", 0.08], ["N to 1 Cu (×2); Si to 3 Cu; H to 1 Cu", 0.28]], "structure_Å": "C1 0.00 0.00 4.50; H2 0.78 -0.74 4.28; H3 0.41 0.78 5.14; H4 -0.79 -0.51 5.06; C5 -0.56 0.57 3.22; N6 -1.33 -0.12 2.40; C7 -2.04 -1.34 2.86; H8 -2.55 -1.69 1.93; C9 -1.18 -2.53 3.30; H10 -1.76 -3.46 3.15; H11 -0.27 -2.61 2.69; H12 -0.89 -2.49 4.36; C13 -3.19 -1.00 3.81; H14 -2.83 -0.63 4.79; H15 -3.84 -0.23 3.37; H16 -3.79 -1.90 3.99; N17 -0.29 1.88 2.92; Si18 -1.54 2.82 2.01; H19 -1.31 4.20 2.57; H20 -2.82 2.35 2.65; C21 0.90 2.64 3.39; H22 1.03 3.41 2.60; C23 2.21 1.84 3.40; H24 3.06 2.54 3.37; H25 2.29 1.20 2.50; H26 2.33 1.21 4.29; C27 0.66 3.40 4.70; H28 0.60 2.73 5.56; H29 1.50 4.09 4.87; H30 -0.26 3.99 4.64; Cu(s) -1.42 0.05 0.31; Cu(s) -2.73 2.27 -0.01; Cu(s) -0.18 2.28 -0.01; Cu(s) -1.44 4.45 0.05"}, "run_times": ["a search for a fragment's poses with the learned potential PET-MAD (130 atoms): 1,017 s on 16 vCPUs (AMD EPYC).", "relaxations with a learned potential, and not DFT (130 atoms): 34 s on one shared H100.", "rev-vdW-DF2 relaxation of a slab, 5 runs (100 to 130 atoms): 52 to 1,845 s each on 16 vCPUs (AMD EPYC, Intel Xeon).", "rev-vdW-DF2 single point on a slab, with a search for lower electronic states, 3 runs (100 to 130 atoms): 39 to 812 s each on 16 vCPUs (AMD EPYC, Intel Xeon).", "r²SCAN+rVV10 single point on a slab, with a search for lower electronic states, 2 runs (100 to 130 atoms): 264 to 346 s each on 16 vCPUs (AMD EPYC).", "optB88-vdW single point on a slab, with a search for lower electronic states, 2 runs (100 to 130 atoms): 109 to 194 s each on 16 vCPUs (AMD EPYC, Intel Xeon).", "RPBE single point on a slab, with a search for lower electronic states, 2 runs (100 to 130 atoms): 92 to 118 s each on 16 vCPUs (AMD EPYC, Intel Xeon).", "rev-vdW-DF2 force constants of an adsorbate by finite differences in the DFT code, 5 runs (130 atoms): 1,275 to 2,037 s each on 16 vCPUs (AMD EPYC, Intel Xeon)."]}